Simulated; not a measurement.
{"formula": "La2Rh5Zn2Sn", "space_group": "P4/mbm", "property": "orbital make-up of the electronic states", "method": {"name": "r²SCAN, with Löwdin's projections of the states", "program": "our DFT code", "known_error": "In our tests on 61 crystals, our DFT code and VASP agreed within 0.05 eV on a centre and 1 point on a share nine times in ten, but another choice of orbitals often changes a share by 10 to 60% of itself, and typically moves a centre by 0.1 eV, or by 0.3 for an early metal's d and 0.7 for a metal's p."}, "notes": ["Our DFT code projects the states on free atoms' orbitals, made orthogonal by Löwdin's method, and our own script averages over energy, so counts and shares are approximate.", "A shell's centre is the mean energy of the middle 80% of its filled states, over all its element's atoms, and its marks are the means around their 10% and 90% points. Its count includes its share of the bonds, so a formally empty shell has one too.", "In our tests against measurement (in arXiv:1505.05245 and arXiv:2007.11150), r²SCAN put the d states of Zn and Cd 1.6 to 3.2 eV too high.", "Energies are from the Fermi level, and states are counted down to −12 eV, or −17 for La 5d, Zn 3d, Sn 5s and Sn 5p. A shell may have gaps between its marks, so its centre is a mean and needn't be a level. Weight in a distant band can pull a mark far out, and the centre too.", "Densities of states are of both spins, and are converged to about 5%, except beside narrow peaks and in dips. Those at the Fermi level are averaged over about 0.1 eV, so beside a steep edge they take in its tail.", "The rest of the states lies in shells that aren't named, such as most elements' outer s, or in no orbital, as between the atoms. Most metals' empty p shells aren't projected on, so their neighbours' counts and shares take in part of that weight.", "The d shell of La is wide enough to take in part of the neighbours' states, so its weight in the filled states and at the Fermi level can be too high.", "The f shell of La is empty in the free atom, so its count is mixed in from other states, and its weight in the filled states and at the Fermi level depends much on the projection.", "These states are calculated without spin–orbit coupling, which would split Sn 5p."], "structure": {"cell": {"a": 9.846, "c": 3.663}, "sites": [["La", "4g", 0.1758, 0.6758, 0], ["Rh", "2c", 0, 0.5, 0.5], ["Rh", "8j", 0.0664, 0.2078, 0.5], ["Zn", "4g", 0.3782, 0.8782, 0], ["Sn", "2a", 0, 0, 0]], "relaxed_in": "r²SCAN", "starting_structure": "a calculated one from the Alexandria database"}, "values": {"filled_shells": {"La 5d": {"electrons_per_atom": 2.3, "centre_eV": -2.8, "lower_mark_eV": -5.9, "upper_mark_eV": -0.8}, "La 4f": {"electrons_per_atom": 0.3, "centre_eV": -1.79, "lower_mark_eV": -3.9, "upper_mark_eV": -0.5}, "Rh 4d": {"electrons_per_atom": 8.5, "centre_eV": -2.06, "lower_mark_eV": -3.8, "upper_mark_eV": -0.8}, "Zn 3d": {"electrons_per_atom": 9.9, "centre_eV": -7.3, "lower_mark_eV": -7.5, "upper_mark_eV": -6.8}, "Sn 5s": {"electrons_per_atom": 1.3, "centre_eV": -7.88, "lower_mark_eV": -8.8, "upper_mark_eV": -4.3}, "Sn 5p": {"electrons_per_atom": 2.7, "centre_eV": -3.1, "lower_mark_eV": -5.2, "upper_mark_eV": -0.7}}, "states_at_the_fermi_level_per_eV_per_atom": 0.43, "mean_states_per_eV_per_atom_in_ranges_from_the_fermi_level": {"−1.5 to 0 eV": 1.13, "−0.3 to 0 eV": 0.5, "0 to 0.3 eV": 0.41, "0 to 1.5 eV": 0.34}, "shares_at_the_fermi_level_percent": {"Rh 4d": 53, "La 5d": 14, "Sn 5p": 10, "La 4f": 2, "Sn 5s": 1, "the rest": 20}, "states_at_the_fermi_level_per_eV_per_atom_of_its_element": {"La 5d": 0.3, "La 4f": 0.046, "Rh 4d": 0.45, "Zn 3d": 0.01, "Sn 5s": 0.054, "Sn 5p": 0.43}}, "ground_state": {"method": "r²SCAN", "program": "our DFT code", "energy_above_hull_meV_per_atom": 40, "magnetic_order": "none"}, "notes_on_the_results": {"notes": ["Within 1.5 eV of the Fermi level the density of states, per eV and atom and averaged over about 0.1 eV, is highest (1.91) at the lower end of that range. Within 1.5 eV of the Fermi level it is lowest (0.23) at +0.65 eV."]}, "run_times": {"this_property": ["Our DFT code, r²SCAN single point with density of states (20 atoms, 160 k-points, 882-point k-mesh for the density of states): 61 s on 16 vCPUs (AMD EPYC)."]}}